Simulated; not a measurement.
{"formula": "GeSi", "crystal": "ordered SiGe", "space_group": "F-43m", "property": "how much a point defect lowers the lattice thermal conductivity", "of": {"defect": "Co on Ge's site", "site": "4a (0, 0, 0)", "charge": -1, "unpaired_electrons": 2, "masses_amu": {"Co": 58.9, "Ge": 72.6}, "1e20_per_cm3_as_percent_of_the_atoms": 0.21}, "method": {"programs": "VASP 6.6.1, with our own scripts for the relaxations and force constants", "steps": ["The defect's spin and starting structure were taken from a separate search of ours in VASP, among several structures. By that search's energies in r²SCAN, set against HSE06's band edges, this is its stable charge for Fermi levels from 0.51 to 0.93 eV above the valence-band top, in a gap of 1.09 eV.", "The aim was to relax it in r²SCAN in supercells of 64 and 216 sites, and in HSE06 and PBEsol in 64, in a uniform background charge, and to take its force constants from moving the nearby atoms by ±0.02 Å, for its scattering of phonons. The runs have a cutoff of 420 eV and one k-point, away from Γ, but for r²SCAN's relaxation in the small supercell, which has 4 symmetric ones."], "sites_in_the_supercells": {"small": 64, "large": 216}}, "no_result": "Its force constants in r²SCAN, in the small supercell, leave one distortion unstable, but relaxing along that gained under 1 meV. So either its well is too flat for these force constants to resolve, or the single k-point has softened it, and no harmonic scattering rates can be given.", "structure": {"host": {"cell_in_Å": {"r²SCAN": {"a": 5.553}, "HSE06": {"a": 5.546}, "PBEsol": {"a": 5.56}}, "sites_in_r²SCAN": [["Ge", "4a", 0.0, 0.0, 0.0], ["Si", "4c", 0.25, 0.25, 0.25]], "starting_structure": "a calculated one from the Materials Project"}}, "notes": ["VASP prints its BRMIX warning once in a charged cell's first, rough run, since that starts from neutral atoms' density. That one is harmless."], "run_times": ["r²SCAN relaxation in VASP, 4 runs (64 atoms): 220 to 1,565 s each on 32 vCPUs (AMD EPYC, Intel Xeon).", "r²SCAN relaxation in VASP, 2 runs (64 atoms): 132 to 154 s each on 16 vCPUs (AMD EPYC, Intel Xeon).", "r²SCAN force constants in VASP, 3 runs (64 atoms): 382 to 2,045 s each on 16 vCPUs (AMD EPYC, Intel Xeon).", "the change in the force constants, and the supercell's stability, 2 runs: 2 s each on 4 vCPUs (AMD EPYC)."]}